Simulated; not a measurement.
{"film": "amorphous In–Ga–Zn oxide (In:Ga:Zn = 2:2:1)", "defect": "one added H", "method": "Plane-wave PAW DFT in VASP 6.6.1, with the potentials In_d, Ga_d_GW, Zn, O and H, at 450 eV, in a periodic amorphous cell of about 72 metal atoms, made self-consistent at the one k-point (¼, ¼, ¼). Each run begins with a rough one in PBEsol, which in a charged cell gives a BRMIX warning, as it starts from neutral atoms. Every run is a single point at a structure that r²SCAN relaxed in our DFT code, in a cell that a learned potential had quenched. A defect's structure is a minimum from a search about one site. It needn't be the lowest there, nor its charge the stable one. The cell has one defect for about 100 O, and a uniform background cancels any charge. Its O are matched to the perfect film's by the least movement, which also names any vacant site, and a distance from the defect is from the nearest of that site and its H. The O K edge is the absorption of X-rays by one O's 1s electron, in the dipole approximation, as the mean of three polarisations. The cell is made self-consistent, without spin, with a whole 1s electron or half of one taken from that O and from the cell, in the meta-GGA r²SCAN or LAK. With that density held, the empty levels are found at four special k-points. A line's energy is its level, plus the cost in total energy of the whole hole in the same functional, plus one constant for each method, which puts crystalline ZnO's highest peak at 537.6 eV, the median of seven published spectra, which span 1.1 eV. Lines are Gaussians, 1 eV wide at half height, and there are no vibrations or excitations of a second electron. Everything is for 528 to 548 eV. The edge is where the cross-section first reaches 0.25 Mb, the mean energy is weighted by it, and a peak is a maximum that stands out by 3% of the highest. An initial-state shift is the depth of r²SCAN's 1s level with no hole, less the mean in the perfect cell. For that, the levels of the half of the atoms that lie furthest from the defect are aligned with the perfect cell's. The O is the hydroxyl's, or at a vacancy the one within 4 Å whose level the vacancy changes most, up or down. It's compared with the O at the same site of the perfect film. A film's spectrum would be the mean over all its O. The initial-state shifts aren't corrected for the charged defect's periodic images or background. In, Ga and Zn count as bonded to O within 2.65, 2.35 and 2.5 Å, and to H within 2.45, 2.2 and 2.25, and H to O within 1.3.", "film's_making": "The film is modelled by 8 cubic, periodic and stoichiometric cells of 168 atoms, with no surface and no hydrogen of their own. A learned potential cooled each from a melt, at 10 K/ps from 1,900 to 700 K, at no pressure. r²SCAN relaxed the cells to zero pressure, though a cube keeps a shear stress of about 1 GPa, and aged them: it put a vacancy (neutral, and +2) or a proton at each O, or a hydride beside each metal atom, relaxed, undid that and relaxed again, and kept any form that was over 0.04 eV lower with no O–O or metal–metal bond. A wider search can still find lower ones. A sputtered or ALD film isn't made so, and its structure may differ.", "known_errors": "At three sites in r²SCAN with a whole hole, a 3×3×3 mesh in place of the four k-points changed the cross-section by 1% on average, and moved the edge and peaks by at most 0.1 eV, though a faint peak can come or go. No larger cell was tried, and no second code has repeated a spectrum.", "lab_check": "Six measured peaks of crystalline β-Ga₂O₃, In₂O₃ and Mg(OH)₂ were compared with our nearest ones. On the scale that we had fixed beforehand, from the highest peaks of ZnO and MgO, r²SCAN's with a whole hole were 1.0 eV off on average, or 30% of the peaks' spacing, which misses our bar of 15%. That matched different peaks of MgO, so after seeing the spectra we set the scale here on ZnO alone. On it the miss is 0.5 eV (15%) with a whole hole in either functional, which is no fresh test. Half a hole does as well on the oxides, but gives no separate first peak in the hydroxide. The heights weren't checked, and we found no measured spectrum of a film like these or of a defect.", "series": "O K edges: added H atoms in amorphous In–Ga–Zn oxide (In:Ga:Zn = 2:2:1)", "cell": {"name": "cell 3, site 160", "atoms_with_no_defect": "In28 Ga28 Zn14 O98", "side_Å": 12.84, "film's_density_g/cm³": 5.88}, "charge": "+1", "hydrogen_is": "a hydroxyl", "atoms_within_4_Å_of_the_defect_or_described_below,_by_their_numbers_in_this_cell,_xyz_in_Å": "H 168: 0.00 0.00 0.00; O 160: -0.49 -0.49 -0.72; O 99: 0.76 0.91 1.18; Ga 53: -2.26 0.04 -0.53; O 75: 2.19 -0.08 -1.07; Ga 54: 0.51 -0.36 -2.36; Ga 42: 2.13 1.47 0.04; O 141: -2.25 0.61 1.22; Zn 65: -0.80 1.99 1.56; In 8: 0.69 -0.64 2.58; O 91: -0.82 2.97 -0.20; O 95: 1.39 -2.29 1.56; In 26: 2.33 -2.17 -0.27; O 122: 0.50 1.48 -2.85; O 71: 0.97 -2.48 -1.91; O 109: -1.13 -1.57 2.74; O 111: -2.48 1.22 -1.97; O 128: -1.71 -3.32 -0.18; O 149: -0.96 -0.81 -3.53; Ga 39: -2.73 -0.53 2.64; In 20: -1.03 2.86 -2.34; Ga 31: -0.61 -3.45 -1.61; O 79: -3.63 -1.09 -0.87; O 102: 2.24 3.18 -0.60", "O": "atom 160", "is": "a hydroxyl's O", "neighbours_(and_how_many_O_each_metal_has)": "Ga at 1.86 Å (4 O), Ga at 1.92 Å (6 O); H at 0.996 Å", "from_the_defect_Å": 1.0, "in_the_perfect_film": "Ga at 1.85 Å (4 O), Ga at 1.87 Å (5 O), Ga at 2.07 Å (5 O)", "moved_from_there_Å": 0.77, "initial-state_shift_in_r²SCAN_eV": 0.83, "of_which_the_change_from_the_perfect_film_eV": 0.69, "absorption_in_the_perfect_film": {"cross-section_in_Mb_at_every_0.5_eV_from_528_eV": {"r²SCAN, whole hole": "0.00 0.00 0.00 0.00 0.00 0.00 0.01 0.03 0.09 0.23 0.48 0.74 0.97 1.26 1.30 1.07 0.95 0.85 0.71 0.63 0.68 0.70 0.61 0.52 0.57 0.61 0.55 0.49 0.48 0.45 0.39 0.36 0.33 0.32 0.33 0.36 0.36 0.33 0.30 0.32 0.36", "r²SCAN, half a hole": "0.00 0.00 0.00 0.00 0.00 0.01 0.02 0.05 0.11 0.23 0.36 0.47 0.72 1.07 1.28 1.29 1.23 1.09 0.87 0.82 0.89 0.86 0.72 0.73 0.80 0.78 0.72 0.67 0.61 0.53 0.48 0.43 0.40 0.39 0.42 0.43 0.40 0.35 0.35 0.39 0.41", "LAK, whole hole": "0.00 0.00 0.00 0.00 0.00 0.00 0.01 0.04 0.10 0.24 0.49 0.72 0.94 1.24 1.28 1.06 0.95 0.84 0.70 0.62 0.64 0.66 0.58 0.49 0.54 0.59 0.53 0.47 0.44 0.42 0.38 0.35 0.32 0.30 0.32 0.36 0.35 0.32 0.30 0.32 0.35"}, "peaks_in_eV_(and_Mb)": {"r²SCAN, whole hole": "534.8 (1.34), 538.3 (0.70), 540.4 (0.61), 545.7 (0.36)", "r²SCAN, half a hole": "535.2 (1.30), 538.2 (0.90), 540.1 (0.81), 545.4 (0.43)", "LAK, whole hole": "534.8 (1.31), 538.3 (0.66), 540.4 (0.59), 545.7 (0.36)"}, "edge_eV": {"r²SCAN, whole hole": 532.56, "r²SCAN, half a hole": 532.57, "LAK, whole hole": 532.52}, "mean_energy_eV": {"r²SCAN, whole hole": 538.6, "r²SCAN, half a hole": 538.98, "LAK, whole hole": 538.56}}, "absorption_with_the_defect": {"cross-section_in_Mb_at_every_0.5_eV_from_528_eV": {"r²SCAN, whole hole": "0.00 0.00 0.00 0.00 0.00 0.00 0.00 0.00 0.00 0.01 0.03 0.07 0.18 0.32 0.41 0.52 0.79 1.05 1.10 1.22 1.50 1.41 1.20 1.10 1.03 1.04 0.98 0.80 0.63 0.53 0.46 0.45 0.48 0.45 0.37 0.35 0.35 0.32 0.30 0.30 0.29", "r²SCAN, half a hole": "0.00 0.00 0.00 0.00 0.00 0.00 0.00 0.00 0.01 0.02 0.04 0.09 0.17 0.22 0.24 0.34 0.57 0.85 0.98 0.95 0.93 0.91 1.00 1.12 1.17 1.27 1.52 1.48 1.23 0.97 0.77 0.71 0.69 0.59 0.50 0.52 0.50 0.43 0.38 0.36 0.35", "LAK, whole hole": "0.00 0.00 0.00 0.00 0.00 0.00 0.00 0.00 0.00 0.01 0.02 0.06 0.16 0.30 0.39 0.46 0.69 1.03 1.15 1.23 1.49 1.44 1.17 1.08 1.01 1.01 0.96 0.80 0.63 0.53 0.46 0.42 0.43 0.45 0.39 0.35 0.36 0.34 0.31 0.29 0.29"}, "peaks_in_eV_(and_Mb)": {"r²SCAN, whole hole": "538.1 (1.52)", "r²SCAN, half a hole": "537.0 (0.98), 541.2 (1.55)", "LAK, whole hole": "538.2 (1.53)"}, "edge_eV": {"r²SCAN, whole hole": 534.24, "r²SCAN, half a hole": 535.08, "LAK, whole hole": 534.32}, "mean_energy_eV": {"r²SCAN, whole hole": 539.89, "r²SCAN, half a hole": 540.73, "LAK, whole hole": 539.93}}, "change_from_the_perfect_film_eV": {"edge": {"r²SCAN, whole hole": 1.69, "r²SCAN, half a hole": 2.52, "LAK, whole hole": 1.8}, "mean energy": {"r²SCAN, whole hole": 1.29, "r²SCAN, half a hole": 1.75, "LAK, whole hole": 1.37}}, "run_times": ["r²SCAN ground state, with core levels and field gradients, in VASP, 2 runs (168 to 169 atoms): 615 to 775 s each on 16 vCPUs (AMD EPYC).", "r²SCAN single point with a core hole, and its absorption at that density, in VASP, 2 runs (168 to 169 atoms): 1,859 to 2,560 s each on 16 vCPUs (AMD EPYC, Intel Xeon).", "r²SCAN single point with half a core hole, and its absorption at that density, in VASP, 2 runs (168 to 169 atoms): 1,731 to 2,057 s each on 16 vCPUs (AMD EPYC, Intel Xeon).", "LAK single point with a core hole, and its absorption at that density, in VASP, 2 runs (168 to 169 atoms): 2,860 to 3,008 s each on 16 vCPUs (AMD EPYC).", "LAK ground state, with core levels and field gradients, in VASP, 2 runs (168 to 169 atoms): 527 to 565 s each on 16 vCPUs (AMD EPYC, Intel Xeon)."]}